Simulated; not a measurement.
{"formula": "EuNi6S8", "space_group": "R-3", "property": "relaxed structure and formation energy", "method": {"name": "r²SCAN", "program": "dft", "known_error": "On compounds other than oxides and halides in our tests, it missed measured formation enthalpies by 0.06 eV per atom and volumes by 1.6% on average. Its competing phases and elements may have used one too. Put on one zero, their energies agreed within 0.13 meV per atom in nine of ten, but about one magnetic run in fifty ended in another state."}, "notes": ["A learned potential took the relaxation's first steps, and DFT finished it. No distortion of lower symmetry was looked for, except any that an order of spins or orbitals brings, so the crystal may be unstable against one.", "The hull is built from a list of measured and predicted phases of these elements, in the same method. Most of those were relaxed by a learned potential and then loosely by DFT, which in a few left the potential's cell as it was.", "In our tests the cohesive energies of 22 transition metals missed by 0.4 eV per atom on average, and a compound carries its elements' errors in proportion.", "The states at the Fermi level are averaged over about 0.1 eV.", "A label such as S1 counts that element's sites, in the structure's order.", "Our list of phases has no other structure of this formula, so none was compared.", "r²SCAN can make the volume of a compound of divalent Eu 5% too small.", "r²SCAN can choose the wrong magnetic order in a metal."], "caution": "Some of these results are doubtful; see the notes after them.", "values": {"formation_energy_eV_per_atom": -0.658, "energy_above_hull_meV_per_atom": 92, "cohesive_energy_eV_per_atom": 4.24, "band_gap_eV": 0.0, "states_at_fermi_level_per_eV_per_atom": 0.4, "unenhanced_sommerfeld_coefficient_mJ_per_K2_per_mol_of_atoms": 0.95, "density_g_per_cm3": 5.09, "volume_Å3_per_atom": 16.54, "magnetic_order": "ferromagnetic", "kind_of_order_is_decided_in_this_method": true, "net_moment_μB_per_formula_unit": 5.0, "dimensions_of_bonding": 3, "is_polar": false, "nearest_neighbours_Å": {"Ni–S": 2.2, "Eu–S": 2.84}, "neighbours": {"Eu": "8 S (2 at 2.84 and 6 at 3.09 Å) [EuS₈ cube]", "Ni": "5 S at 2.20 to 2.39 Å and 1 Ni at 2.79 Å [NiS₅ square pyramid]", "S1": "3 Ni at 2.20 Å and 1 Eu at 2.84 Å", "S2": "4 Ni at 2.23 to 2.39 Å and 1 Eu at 3.09 Å"}, "shortest_distances_of_other_pairs_Å": {"Eu–Ni": 3.95}, "lowest_mixture_of_other_formulas": [{"formula": "NiS", "space_group": "P6_3/mmc", "share_of_atoms": 0.533, "formation_energy_eV_per_atom": -0.486}, {"formula": "Ni3S4", "space_group": "Fd-3m", "share_of_atoms": 0.311, "formation_energy_eV_per_atom": -0.484, "structure_is_from": "the Materials Project"}, {"formula": "Eu3S4", "space_group": "I-43d", "share_of_atoms": 0.156, "formation_energy_eV_per_atom": -2.19, "structure_is_from": "the Materials Project"}], "energy_above_that_mixture_meV_per_atom": 92}, "structure": {"cell": {"a": 8.861, "c": 10.948}, "sites": [["Eu", "3a", 0, 0, 0], ["Ni", "18f", 0.0223, 0.1977, 0.3915], ["S", "6c", 0, 0, 0.2594], ["S", "18f", 0.0266, 0.4012, 0.2465]], "relaxed_in": "r²SCAN", "before_relaxation": {"source": "a calculated one from the Materials Project", "space_group": "R-3", "cell": {"a": 8.771, "c": 10.878}, "sites": [["Eu", "3a", 0, 0, 0], ["Ni", "18f", 0.0176, 0.1969, 0.3895], ["S", "6c", 0, 0, 0.2555], ["S", "18f", 0.024, 0.394, 0.2467]]}}, "notes_on_the_results": {"notes": ["Through its 8 S, Eu shares edges with 6 Ni, and corners with 18 Ni. Through its 5 S, Ni shares edges with 1 Eu and 5 Ni, and corners with 3 Eu and 4 Ni (Ni–S–Ni 125 to 136°).", "The formation energy is relative to distorted bcc Eu (antiferromagnetic in r²SCAN), ferromagnetic fcc Ni and orthorhombic S₈.", "The relaxed crystal is itself among the listed phases, one from the Materials Project, and the Materials Project or the COD lists a sample in its space group.", "It has no gap, as the valence and conduction bands overlap, by at least 0.35 eV. r²SCAN puts europium's filled 4f states too high, which often closes a gap, and then makes its magnetic order unreliable. In that functional the crystal's electrons nearly fill whole bands, so the real one may well be a semiconductor."]}, "run_times": {"relaxation_and_ground_state": ["r²SCAN single point, 3 runs (15 atoms, spin-polarised): from 11 s (81 k-points, light settings) to 28 s (54 k-points) on 4 vCPUs (AMD EPYC), summing to 55 s.", "r²SCAN single point, 26 runs (spin-polarised): from 11 s (15 atoms, 196 k-points, light settings) to 2.2 min (30 atoms, 98 k-points, light settings) on 16 vCPUs (AMD EPYC), summing to 16 min.", "r²SCAN relaxation, 2 runs (spin-polarised): 24 s (15 atoms, 196 k-points, 6 steps) and 61 s (30 atoms, 6×6×6 k-mesh, 5 steps) on 16 vCPUs (AMD EPYC).", "r²SCAN single point (15 atoms, 81 k-points, spin-polarised, light settings): 3.8 min on 16 vCPUs (AMD EPYC).", "r²SCAN single point with band energies, 3 runs (15 atoms, 432 k-points, spin-polarised): from 27 s (bands at 38 k-points) to 50 s (bands at 148 k-points) on 16 vCPUs (AMD EPYC), summing to 1.9 min.", "Together these used 6.1 vCPU-hours."]}}